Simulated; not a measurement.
{"formula": "Sr2Ag2ZrS5", "space_group": "C2/m", "property": "lattice thermal conductivity", "of": {"temperature_K": 600}, "method": {"name": "the phonons' Boltzmann equation with three-phonon, four-phonon and isotope scattering, and wave-like tunnelling between branches, on forces from r²SCAN", "program": "The DFT code, phono3py 4.13 and FourPhonon 1.3, with our own scripts for the force constants", "known_error": "In our tests near 300 K, some in PBEsol, crystals that were too anharmonic for this method or had imaginary modes came out at 0.3 to 4 times the measured value."}, "notes": ["The crystal is taken as perfectly ordered, and any mixing of its elements on one kind of site, as in a solid solution, would usually lower the conductivity, and greatly if their masses differ widely.", "Wavevectors q are in the reciprocal axes of the conventional cell.", "The remaining notes are on the crystal's structure and ground state.", "r²SCAN puts Cu's and Ag's filled d levels too high, so such a compound's gap is typically 0.6 to 1.1 eV too narrow, and can close."], "caution": "Some of these results are doubtful; see the notes after them.", "structure": {"cell": {"a": 13.024, "b": 3.895, "c": 10.285, "beta": 120.18}, "sites": [["Ag", "4i", 0.3496, 0, 0.5842], ["Sr", "4i", 0.1546, 0, 0.7418], ["Zr", "2a", 0, 0, 0], ["S", "2d", 0, 0.5, 0.5], ["S", "4i", 0.1716, 0, 0.2697], ["S", "4i", 0.3933, 0, 0.0571]], "relaxed_in": "r²SCAN", "starting_structure": "a calculated one, made by putting other elements into a structure from the Materials Project or the Crystallography Open Database and relaxing it with the learned potential PET-OMat"}, "values": {"conductivity_W_per_m_K": null}, "ground_state": {"method": "r²SCAN", "program": "dft", "energy_above_hull_meV_per_atom": 13, "magnetic_order": "none"}, "notes_on_the_results": {"notes": ["The conductivity isn't settled, since at 600 K the calculated widths of its phonons are on average 37.4% of their frequencies, counting none as over 100%, and we trust this perturbation theory only up to 8%. Without four-phonon scattering, whose calculated rates are unsure once they are so high, the mean width would be 23.7%. The fitted force constants give no imaginary phonon.", "The solution itself came to 0.47 W/(m K), as a mean over directions. That and the figures below may be far off, and count as no values. In our tests, crystals that were too anharmonic mostly came out at 0.4 to 0.9 times their measured conductivities, but CuI at 4 times. The force constants were fitted to the forces in 142 randomly displaced supercells, with Born charges found by perturbation theory with r²SCAN.", "By direction, the solution came to 0.39 W/(m K) along a, 0.61 along b and 0.40 along c, and its principal values are 0.39, 0.42 and 0.61. The lowest lies 25° from a.", "The heat capacity is 1.81 MJ/(m³ K). In displacements as large as classical thermal motion's, the cubic forces are 30% of the harmonic ones. The strongest bonds set that figure, which says little of a loosely held atom. Over all the modes, most of which carry little heat, the phonons' widths are on average 37.4% of their frequencies, and would be 23.7% without four-phonon scattering. Four-phonon collisions make 33% of the scattering of those that carry the heat.", "Half of the heat is carried by phonons below 103 cm⁻¹, and nine tenths below 206, in a spectrum that reaches 352. Half is carried by free paths of over 0.56 nm, in modes that hold 4.3% of the heat capacity. Half is carried by phonons that are faster than 2.0 km/s, and half by those that live longer than 0.31 ps. These medians follow whichever modes still carry the heat, so more scattering can raise them.", "By frequency, in steps of 50 cm⁻¹ from zero, the shares of the heat are 23, 26, 30, 10, 4 and 3%, with 4% above 300. By branch, counted from the lowest at each wavevector, the first 6 carry 4, 9, 3, 7, 3 and 4%, and the other 24 together 70%.", "These are the 8 modes with the largest shares of the heat on this mesh of 1,050 wavevectors, each with its number of equivalent wavevectors, its frequency, speed and lifetime, and their joint share: branch 1 at q = (0, 0, 1/7), ×2, 14 cm⁻¹, 2.5 km/s, 12 ps, 2.9%; branch 4 at q = (1/5, 0, −1/7), ×2, 26 cm⁻¹, 4.6 km/s, 2.8 ps, 2.4%; branch 2 at q = (1/5, 0, 0), ×2, 15 cm⁻¹, 2.3 km/s, 8.2 ps, 1.7%; branch 2 at q = (1/5, 1/15, −1/7), ×4, 20 cm⁻¹, 2.1 km/s, 2.8 ps, 0.9%; branch 5 at q = (1/5, 0, −2/7), ×2, 44 cm⁻¹, 4.4 km/s, 1.5 ps, 0.9%; branch 2 at q = (1/5, 0, −1/7), ×2, 15 cm⁻¹, 2.4 km/s, 3.6 ps, 0.9%; branch 2 at q = (0, 0, 1/7), ×2, 14 cm⁻¹, 2.5 km/s, 3.2 ps, 0.8%; branch 2 at q = (0, 1/15, 1/7), ×4, 19 cm⁻¹, 2.1 km/s, 2.1 ps, 0.7%. The modes nearest Γ also stand for the longer waves that the mesh misses, so their shares, and those of the lowest frequencies, depend on the mesh. The four-phonon rates are sampled at random, so the lifetime and share of a mode that is scattered mostly that way can be far off.", "It would be 25% higher without four-phonon scattering, the same with one isotope of each element, and the same by relaxation times, which treat every collision as resisting the flow. Tunnelling between modes gives 68% of it, or 0.32 W/(m K), which is left out of the shares of the heat above. In grains of 100 nm, whose walls scatter every phonon, it is 0.47 W/(m K), or 100% as much. That includes 0.32 W/(m K) of tunnelling, which was calculated again with the walls' scattering added to the modes' widths. Of the heat in those grains, tunnelling aside, half is carried below 105 cm⁻¹ and nine tenths below 209, and the lowest three branches carry 15%. With tunnelling, the conductivity within such a grain is 0.39 W/(m K) along a, 0.61 along b and 0.39 along c. Tunnelling isn't calculated again for the mean values without four-phonon scattering and with one isotope of each element, but is held at 0.32 W/(m K).", "By the fitted force constants, the lowest optical mode at Γ is 18 cm⁻¹, with 64% of its kinetic energy on Ag, 17% on Sr and 17% on S; and the lowest mode of the waves that double the cell, at q = (1/2, 1/2, 1/2), is 13 cm⁻¹, with 89% of its kinetic energy on Ag. Under 40 cm⁻¹ the fit can be off by tens of cm⁻¹, and can hide a weak instability. A mode can be low because its atoms are heavy, so these shares needn't show which atom is held most loosely.", "At 600 K its phonons are strongly damped. Heat then also shifts their frequencies, which is left out, and can change the value by a third or more.", "A separate calculation of its harmonic spectrum, by frozen waves, found no imaginary mode at its own wavevectors."]}, "run_times": {"this_property": ["Drawing of randomly displaced supercells: 2 s on 4 vCPUs (Intel Xeon).", "r²SCAN single point, 110 runs: from 6 s (40 atoms, 12 k-points) to 29 s (50 atoms, 24 k-points) on 16 vCPUs (AMD EPYC), summing to 22 min.", "r²SCAN single point, 36 runs (30 atoms): from 17 s (2×2×2 k-mesh) to 27 s (12 k-points) on 4 vCPUs (AMD EPYC), summing to 13 min.", "r²SCAN DFPT permittivity and Born charges with their ground state (10 atoms, 108 k-points, further k-points of its own for the field's response): 63 s on 16 vCPUs (AMD EPYC).", "phono3py and FourPhonon, phonon Boltzmann transport with three-phonon scattering and randomly sampled four-phonon processes, after a fit of force constants to given forces (10 atoms, 1,050 three-phonon q-points): 7.3 min on 16 vCPUs (AMD EPYC).", "Together these used 8.9 vCPU-hours."]}}